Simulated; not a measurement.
{"formula": "K2Ag4S3", "space_group": "C2/m", "property": "electric field gradients and quadrupole couplings", "method": {"name": "r²SCAN", "program": "dft", "known_error": "In our tests on 74 crystals, 83 quadrupole couplings of various elements lay typically 10% from the measured ones, and within 25% four times in five, though small ones can be far off."}, "notes": ["The gradients are for atoms at rest. Vzz is the tensor's principal value of largest size. A coupling is the size of eQVzz/h, for the isotope's tabulated quadrupole moment Q (Stone, IAEA, INDC(NDS)-0833, 2021). A site's number counts its element's sites in the structure's order.", "The remaining notes are on the crystal's structure and ground state.", "r²SCAN puts Cu's and Ag's filled d levels too high, so such a compound's gap is typically 0.6 to 1.1 eV too narrow, and can close."], "caution": "Some of these results are doubtful; see the notes after them.", "structure": {"cell": {"a": 17.573, "b": 4.265, "c": 11.586, "beta": 108.25}, "sites": [["K", "4i", 0.1679, 0, 0.3404], ["K", "4i", 0.3134, 0, 0.1587], ["Ag", "4i", 0.092, 0, 0.0111], ["Ag", "4i", 0.0888, 0, 0.5848], ["Ag", "4i", 0.4777, 0, 0.8677], ["Ag", "4i", 0.4868, 0, 0.6223], ["S", "4i", 0.0332, 0, 0.7753], ["S", "4i", 0.3378, 0, 0.886], ["S", "4i", 0.354, 0, 0.4595]], "relaxed_in": "r²SCAN", "starting_structure": "a measured one from the Crystallography Open Database"}, "values": {"sites": {"K1": {"Vzz_1e21_V_per_m2": -0.55, "asymmetry": 0.46, "Vzz_axis": "at 39° to its shortest bond (to S)", "isotope": "39K", "quadrupole_coupling_size_MHz": 0.802, "highest_NQR_line_MHz": 0.415}, "K2": {"Vzz_1e21_V_per_m2": 0.69, "asymmetry": 0.07, "Vzz_axis": "along b", "isotope": "39K", "quadrupole_coupling_size_MHz": 1.01, "highest_NQR_line_MHz": 0.506}, "Ag1": {"Vzz_1e21_V_per_m2": 14.0, "asymmetry": 0.33}, "Ag2": {"Vzz_1e21_V_per_m2": 14.9, "asymmetry": 0.71}, "Ag3": {"Vzz_1e21_V_per_m2": 9.04, "asymmetry": 0.68}, "Ag4": {"Vzz_1e21_V_per_m2": -7.76, "asymmetry": 0.8}, "S1": {"Vzz_1e21_V_per_m2": -8.84, "asymmetry": 0.54, "isotope": "33S", "quadrupole_coupling_size_MHz": 14.8, "highest_NQR_line_MHz": 7.77}, "S2": {"Vzz_1e21_V_per_m2": -6.67, "asymmetry": 0.91, "isotope": "33S", "quadrupole_coupling_size_MHz": 11.2, "highest_NQR_line_MHz": 6.31}, "S3": {"Vzz_1e21_V_per_m2": -5.26, "asymmetry": 0.8, "isotope": "33S", "quadrupole_coupling_size_MHz": 8.82, "highest_NQR_line_MHz": 4.86}}}, "ground_state": {"method": "r²SCAN", "program": "dft", "energy_above_hull_meV_per_atom": 0, "magnetic_order": "none"}, "notes_on_the_results": {"notes": ["Where the asymmetry is near 1, Vzz's sign and axis say little."]}, "run_times": {"this_property": ["r²SCAN single point with electric field gradients (18 atoms, 120 k-points): 14 s on 16 vCPUs (AMD EPYC)."]}}